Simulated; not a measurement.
{"formula": "C6H4CuN4O2", "space_group": "P2_12_12_1", "property": "magnetic ground state among collinear orders", "method": {"name": "r²SCAN+rVV10", "program": "dft", "known_error": "On insulators without a U in our tests, it told rightly whether a magnet has a net moment or is an antiferromagnet in 124 of 135, missed measured ordered moments by 0.4 μB on average, and gave an order to 9 of 22 that really have none. Its competing phases and elements may have used any of our builds. Put on one zero, their energies agreed within 0.13 meV per atom in nine of ten, but about one magnetic run in fifty ended in another state."}, "notes": ["The moments are spins alone, and a site's is that within a sphere whose radius is about 0.4 of its atom's shortest bond.", "A label such as O1 counts that element's sites, in the structure's order.", "r²SCAN makes azides too stable beside N₂. So an azide can seem stable though the real one would release energy by giving off N₂.", "Without a U, the gap in r²SCAN+rVV10 of a compound with moments on an open d shell can be several times too narrow."], "caution": "Some of these results are doubtful; see the notes after them.", "structure": {"cell": {"a": 6.194, "b": 9.421, "c": 12.386}, "sites": [["Cu", "4a", 0.1851, 0.199, 0.4876], ["C", "4a", 0.0083, 0.5447, 0.489], ["C", "4a", 0.052, 0.6114, 0.702], ["C", "4a", 0.065, 0.6465, 0.8196], ["C", "4a", 0.1061, 0.0189, 0.8354], ["C", "4a", 0.1698, 0.6386, 0.5192], ["C", "4a", 0.1949, 0.6705, 0.6278], ["O", "4a", 0.0945, 0.1111, 0.6229], ["O", "4a", 0.2327, 0.7109, 0.8501], ["N", "4a", 0.1121, 0.6785, 0.0731], ["N", "4a", 0.1326, 0.6703, 0.1697], ["N", "4a", 0.1253, 0.984, 0.9395], ["N", "4a", 0.1549, 0.6596, 0.2611], ["H", "4a", -0.0134, 0.5141, 0.4054], ["H", "4a", 0.2177, 0.9696, 0.7795], ["H", "4a", 0.177, 0.2602, 0.1556], ["H", "4a", 0.2248, 0.3171, 0.9582]], "relaxed_in": "r²SCAN+rVV10", "starting_structure": "a measured one from the Crystallography Open Database"}, "values": {"magnetic_order": "ferromagnetic", "kind_of_order_is_decided_in_this_method": false, "net_moment_μB_per_formula_unit": 1.0, "magnetisation_T": 0.064, "site_moments_μB": {"Cu": 0.64, "O1": 0.06, "O2": 0.06, "N1": 0.05, "N4": 0.04}, "list_of_orders": [{"order": "parallel spins", "energy_meV_per_magnetic_atom": 0}, {"order": "spins opposed in none of the Cu–Cu pairs at 3.26 Å, none at 6.19 Å and half at 7.28 Å", "energy_meV_per_magnetic_atom": 0.1}, {"order": "spins opposed in none of the Cu–Cu pairs at 3.26 Å, none at 6.19 Å and all at 7.28 Å", "energy_meV_per_magnetic_atom": 0.2}, {"order": "spins opposed in half of the Cu–Cu pairs at 3.26 Å, none at 6.19 Å and half at 7.28 Å", "energy_meV_per_magnetic_atom": 7.3}, {"order": "spins opposed in all of the Cu–Cu pairs at 3.26 Å, none at 6.19 Å and all at 7.28 Å", "energy_meV_per_magnetic_atom": 14.5}]}, "ground_state": {"method": "r²SCAN+rVV10", "program": "dft", "energy_above_hull_meV_per_atom": 315}, "notes_on_the_results": {"notes": ["By their coarse meshes of k-points, the list's energies can be several meV off.", "Its volume ends 6% smaller than in the measured structure from which it began.", "The magnetic order is undecided, since the lowest states are too close to rank with confidence. One of them has opposed spins and no net moment, and the values are for another.", "This is the lowest state found from 12 collinear starts. The list's distances and energies, per Cu, are from rougher runs with fewer k-points, on the structure relaxed from parallel spins. The list leaves out further states, from +7.3 up."]}}